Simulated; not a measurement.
{"formula": "W(PO4)F", "space_group": "C2/c", "property": "dielectric response", "method": {"name": "r²SCAN+U (U = 3 eV on W) finite displacements for the vibrations and the Born charges, by forces and Berry phases, and HSE06 perturbation theory for the electronic permittivity, at 0 K, in its magnetic order and averaged over that order's domains", "program": "dft", "known_error": "In our tests of this method on magnetic insulators in which HSE06 gave a value, most of them with a U, the electronic permittivity was typically 5% from the measured one (12 crystals, whose mean errors reached 10%), and the static one typically 7% (15, many measured at room temperature, whose mean errors reached 21%), but no tested crystal had a moment on a 4d or 5d metal."}, "notes": ["Perturbation theory here doesn't take r²SCAN with spin, so the electronic permittivity is HSE06's, on the same structure.", "The indices and the reflectance, at normal incidence, hold well below the gap and above the vibrations, and the polarisability is by Clausius and Mossotti's relation. A single permittivity is a mean over directions, and the single index and the reflectance follow from the mean electronic permittivity. The principal indices are listed lowest first, and the birefringence is their spread.", "Tensors have x along a and y in the plane of a and b, and a Born tensor is that of the atom at its site's listed position, with a row for each direction of the field. An element's sites are numbered in the structure's order.", "The listed frequencies are harmonic, at Γ and transverse, with each degenerate set given once. Stability away from Γ wasn't calculated.", "The values leave out spin–orbit coupling.", "The remaining notes are on the crystal's structure and ground state.", "The gap in r²SCAN+U may be too narrow, but a U on Mo or W can also open a gap in a crystal that is really a metal.", "The magnetic orders were compared without spin–orbit coupling, which is strong on W, and can change which is lowest.", "r²SCAN+U can choose the wrong magnetic order, or give one to a crystal that really has none."], "caution": "The crystal's structure or ground state is in some doubt; see the notes after the results.", "values": {"static_permittivity": 7.48, "electronic_permittivity": 3.14, "ionic_permittivity": 4.34, "refractive_index": 1.77, "principal_refractive_indices": [1.734, 1.769, 1.813], "birefringence": 0.079, "reflectance_below_the_gap": 0.078, "electronic_polarisability_Å3_per_formula_unit": 9.37, "static_permittivity_tensor": [[7.35, 0, -1.32], [0, 7.32, 0], [-1.32, 0, 7.77]], "electronic_permittivity_tensor": [[3.16, 0, -0.14], [0, 3.13, 0], [-0.14, 0, 3.13]], "born_charges_e": [{"site": "W", "mean": 5.0, "tensor": [[5.24, 1.11, -0.09], [1.42, 4.91, 0.41], [-0.78, 0.66, 4.86]]}, {"site": "P", "mean": 4.5, "tensor": [[4.34, 0, -1.3], [0, 4.69, 0], [0.12, 0, 4.48]]}, {"site": "O1", "mean": -2.16, "tensor": [[-2.91, -0.99, 1.4], [-1.14, -1.74, 0.75], [1.16, 0.54, -1.81]]}, {"site": "O2", "mean": -2.0, "tensor": [[-1.4, -0.63, -0.25], [-0.58, -2.78, -1.16], [-0.37, -1.19, -1.82]]}, {"site": "F", "mean": -1.2, "tensor": [[-0.95, 0, -0.91], [0, -0.56, 0], [-0.94, 0, -2.09]]}], "infrared_active_frequencies_cm-1": [105, 115, 182, 194, 210, 230, 232, 259, 313, 343, 351, 399, 476, 498, 562, 604, 642, 987, 991, 1021, 1053], "permittivity_that_each_adds": [0.03, 0.03, 0.02, 0.21, 0.24, 0.04, 0.53, 0.93, 0.16, 0.11, 0.5, 0.0, 0.34, 0.18, 0.05, 0.0, 0.03, 0.21, 0.35, 0.38, 0.01], "other_optical_frequencies_cm-1": [41, 100, 138, 163, 258, 276, 293, 373, 392, 487, 567, 592, 594, 644, 997, 997, 1082, 1167], "highest_polar_longitudinal_frequency_cm-1": 1206}, "structure": {"cell": {"a": 7.1, "b": 7.883, "c": 7.542, "beta": 116.7}, "sites": [["W", "4c", 0.25, 0.25, 0], ["P", "4e", 0, 0.0899, 0.25], ["O", "8f", 0.048, 0.203, 0.1107], ["O", "8f", 0.193, 0.0203, 0.875], ["F", "4e", 0, 0.6566, 0.25]], "relaxed_in": "r²SCAN+U (U = 3 eV on W)", "starting_structure": "a calculated one from the Alexandria database"}, "ground_state": {"method": "r²SCAN+U", "program": "dft", "energy_above_hull_meV_per_atom": 0, "magnetic_order": "antiferromagnetic"}, "notes_on_the_results": {"notes": ["Of the 4.34 that the ions add to the mean permittivity, 0.93 comes from the vibration at 259 cm⁻¹ (kinetic energy 59% O, 27% W and 11% P), 0.53 from that at 232 cm⁻¹ (59% O and 40% W) and 0.50 from that at 351 cm⁻¹ (87% O). The lowest vibration that adds 0.1 or more is at 194 cm⁻¹ (57% O, 23% W and 15% P), and adds 0.21. The polar vibrations' mean frequency, weighted by what each adds and taken over inverse squares, is 307 cm⁻¹. That leaves out those under 194 cm⁻¹, which together add only 0.08.", "The lowest optical vibration's kinetic energy is 80% O and 12% P, and the highest one's 67% O and 33% P.", "The structure's symmetry forbids piezoelectricity.", "For comparison, the crystal was relaxed again and calculated wholly in PBEsol, with a U of 6.2 eV on W. Its volume there is 1.0% larger. Its gap on the k-mesh is then 2.95 eV. That gives a mean electronic permittivity of 3.18 and a static one of 7.37, with the lowest vibration at 46 cm⁻¹. That relaxation, and any run in PBEsol with phonons or Berry phases, count in this record's times, but not in its values.", "The remaining notes are on the crystal's structure and ground state.", "The crystal's relaxation began in space group P-1 with 14 atoms in the primitive cell, and ended within 0.03 Å of the higher symmetry of space group C2/c.", "In rougher runs, whose k-points may differ, another magnetic order lies only 2.8 meV per W above the one that is given, and has a gap in r²SCAN+U that is about 0.3 eV narrower."]}, "run_times": {"this_property": ["r²SCAN+U finite-difference Γ-point phonons with their ground state (28 atoms, 48 k-points, spin-polarised): 13 min on 16 vCPUs (AMD EPYC).", "r²SCAN+U single point with Berry-phase polarisation, 43 runs (28 atoms, 4×4×4 k-mesh, spin-polarised): 16 to 48 s each on 16 vCPUs (AMD EPYC), summing to 26 min.", "HSE06 single point (28 atoms, 18 k-points, spin-polarised): 6.7 min on 16 vCPUs (AMD EPYC).", "HSE06 DFPT permittivity and Born charges with their ground state (28 atoms, 18 k-points, further k-points of its own for the field's response, spin-polarised): 5.6 min on 32 vCPUs (AMD EPYC).", "PBEsol+U single point, 2 runs (28 atoms, 24 k-points, spin-polarised): 8 to 9 s each on 16 vCPUs (AMD EPYC).", "PBEsol+U search for the lowest filling of the orbitals (28 atoms, 8 k-points, spin-polarised, light settings): 74 s on 4 vCPUs (AMD EPYC).", "PBEsol+U relaxation, 2 runs (28 atoms, spin-polarised): 20 s (24 k-points, 8 steps) and 27 s (120 k-points, 2 steps) on 16 vCPUs (AMD EPYC).", "PBEsol+U single point with band energies, 2 runs (28 atoms, 120 k-points, spin-polarised): 22 s (bands at 15 k-points) and 55 s (bands at 140 k-points) on 16 vCPUs (AMD EPYC).", "PBEsol+U DFPT Γ-point phonons, permittivity and Born charges with their ground state (28 atoms, 24 k-points, further k-points of its own for the field's response, spin-polarised): 2.0 min on 16 vCPUs (AMD EPYC).", "Together these used 16 vCPU-hours."]}}